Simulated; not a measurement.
{"step": "SiBr2CH3* → SiBrCH3* + Br*", "face": "Mo₃Si(110)", "about": "Part of a network of reactions for the thermal atomic layer deposition of Mo3Si on itself. The slab was cut from the crystal at rev-vdW-DF2's lattice (a = 4.891 Å), and is 6.7 Å thick, with its lowest 44% of atoms held and Si outermost. In rev-vdW-DF2 it had the lowest surface energy of 15 endings of 5 low-index faces that aren't polar, each in its smallest cell, at chemical potentials midway between those of the film's equilibria with its two neighbouring solids. In rev-vdW-DF2's tests of this slab with Cl, CO and an adatom, a finer k-mesh than the energies' moved an energy of adsorption by up to 0.008 eV (0.5%), a wider cell (where the site was the same) by 0.005 eV (0.3%), and more held layers by 0.05 eV (3.1%), where the percentages are of those energies' mean size.", "method": "Plane-wave PAW DFT in our DFT code. rev-vdW-DF2 made the structures and vibrations, from starts that learned potentials proposed, and r²SCAN+rVV10, optB88-vdW and RPBE are single points on those structures. optB88-vdW is close kin to rev-vdW-DF2, so their agreement shows little, and RPBE has no dispersion, so it binds large fragments too weakly. A star marks what is adsorbed. Each fragment is alone in its cell on a clean face, where a film that grows is crowded and rough. Energies are electronic, with no zero-point energy unless they say so. The slab is Mo48Si24, with its lowest 32 atoms held, in a cell of 1.35 nm² by 25 Å, with a dipole correction. Its k-mesh is 2×2 shifted for structures and 3×3 shifted for energies, which are extrapolated from a Gaussian smearing of 0.2 eV. Each energy had a search for lower electronic states. rev-vdW-DF2's also tested for a magnet, and the other methods have spin only where it found one. Wavenumbers are with the slab held still, so by the reduced mass the stretch of a bond to one of its atoms is too low, by up to about half where that atom is much the lighter. Reactants and products are each at their lowest found, and apart, from runs that aren't among those timed here. Atoms count as bonded within 1.22 times the sum of their covalent radii plus 0.1 Å, and hollows of different stacking aren't told apart.", "search": "The learned potential PET-MAD began 18 scans and 40 guesses with the bonds half made, and refined the lowest, which it also tried at 24 other places. Another learned potential climbed from 32 copies of the lowest tops. DFT tried 2 of the lowest paths, and a lower one may exist. Moves between sites and conformers are taken to be faster than the step. One calculator jumped between all these structures, which is the likely cause of any warning on its trajectory's energy.", "known_errors": ["Against 15 barriers of small molecules on Ru, Rh, Ir and NiAl, derived from measurements (three are those of functionals that match molecular beams, one of them RPBE), the mean absolute error was 0.41 eV (46% of the mean size) in rev-vdW-DF2, 0.50 (55%) in r²SCAN+rVV10, 0.35 (39%) in optB88-vdW and 0.16 (18%) in RPBE. On average rev-vdW-DF2 put the 7 from the gas 0.56 eV (77%) too low, the 5 splittings on the surface 0.29 eV (31%) too low and the 3 recombinations 0.28 eV (22%) too high. In rev-vdW-DF2, 29 differences between them of over 0.2 eV (0.87 on average) were 58% off, and 86% had the right sign. So rev-vdW-DF2 missed our pass mark (0.2 eV and 25%, with differences under 50% off and 85% right in sign). RPBE met it. Trends between faces are barely tested. No measured case had a halogen, a precursor or a large ligand, or was on Mo or a silicide.", "A random 162 steps were searched again on PET-MAD alone, about three times as hard and from another seed. In rev-vdW-DF2 its top was over 0.1 eV lower (about 14% of a typical barrier) in 24, and that much higher in 11. Only 10 of the lower ones were converged saddles that lead to the products, and those were at most 0.5 eV lower.", "As a test of the program alone, VASP made r²SCAN+rVV10 single points on the same structures for 1099 steps of smaller fragments without spin. Its barriers differed from our DFT code's by a mean 0.004 eV (0.6% of their mean size), and by at most 0.03."], "outcome": "The top is a saddle that was converged on DFT's forces, with a negative curvature along its mode. DFT relaxations from its two sides gave the structures before and after it. Those could stop at 0.05 eV/Å, so either may be a shelf and no true minimum.", "top_above_the_reactants_eV": {"rev-vdW-DF2": 0.21, "r²SCAN+rVV10": 0.24, "optB88-vdW": 0.21, "RPBE": 0.23, "range": "0.03 eV, 13% of their mean size (0.03 eV without RPBE)"}, "reaction_energy_eV": {"rev-vdW-DF2": -0.01, "r²SCAN+rVV10": -0.04, "optB88-vdW": 0.02, "RPBE": -0.04, "range": "0.06 eV, of values near zero (0.06 eV without RPBE)", "signs": "too near zero to tell"}, "rates": {"about": "By transition-state theory, at kT/h over the highest in free energy of the top and the two sides, with no tunnelling, diffusion or count of equivalent paths. Where two fragments meet, a constant is per site, and is to be multiplied by both coverages. The adsorbate's atoms vibrate harmonically on a rigid slab, with imaginary modes and those under 50 cm⁻¹ raised to that, which understates the entropy of what is loosely bound.", "°C": [200, 300, 400], "forward": {"rev-vdW-DF2_zero_point_change_to_the_top_eV": -0.02, "rev-vdW-DF2_prefactor_over_the_top_at_300_°C_per_s": "6.7e+12", "log10_rate_constant_per_s": {"rev-vdW-DF2": [10.8, 11.1, 11.4], "r²SCAN+rVV10": [10.4, 10.9, 11.2], "optB88-vdW": [10.7, 11.1, 11.4], "RPBE": [10.5, 10.9, 11.2], "range": [0.4, 0.2, 0.2], "range_without_RPBE": [0.4, 0.2, 0.2]}}, "backward": {"rev-vdW-DF2_zero_point_change_to_the_top_eV": -0.01, "rev-vdW-DF2_prefactor_over_the_top_at_300_°C_per_s": "5.3e+12", "log10_rate_constant_per_s": {"rev-vdW-DF2": [10.6, 10.9, 11.2], "r²SCAN+rVV10": [9.9, 10.4, 10.8], "optB88-vdW": [10.9, 11.2, 11.4], "RPBE": [10.0, 10.5, 10.8], "range": [1.0, 0.8, 0.6], "range_without_RPBE": [1.0, 0.8, 0.6]}}}, "in_rev-vdW-DF2": {"apart": {"SiBr2CH3*": "Si to 1 Mo; Br to 1 Mo (×2)", "Br*": "Br to 1 Mo and 1 Si", "SiBrCH3*": "Si to 1 Mo and 1 Si; Br to 1 Mo"}, "along_the_path": {"before": {"eV_against_the_top_on_the_structures_mesh": -0.21, "parting_Si5–Br7_Å": 2.46, "bonded": "Si to 1 Mo; Br to 1 Mo (×2)"}, "top": {"eV_against_the_top_on_the_structures_mesh": 0.0, "parting_Si5–Br7_Å": 3.23, "bonded": "Si to 1 Mo and 1 Si; Br to 1 Mo (×2)"}, "after": {"eV_against_the_top_on_the_structures_mesh": -0.08, "parting_Si5–Br7_Å": 4.08, "bonded": "Si to 1 Mo and 1 Si; Br to 1 Mo (×2)"}}, "at_the_top": {"bonds_to_the_slab_Å": {"Si5–Mo(s)": [2.4], "Si5–Si(s)": [2.76], "Br6–Mo(s)": [2.83], "Br7–Mo(s)": [2.7]}, "own_bonds_Å": {"C1–H2": 1.1, "C1–H3": 1.1, "C1–H4": 1.1, "C1–Si5": 1.88, "Si5–Br6": 2.39}, "bader_charge_e": -0.49, "bader_charges_e": {"C1": -0.73, "H2": 0.04, "H3": 0.04, "H4": 0.04, "Si5": 1.23, "Br6": -0.59, "Br7": -0.53}, "work_function_eV": {"clean": 4.7, "with_it": 4.64}, "d_band_centre_of_the_bonded_atoms_when_clean_eV": -0.28, "largest_move_of_a_slab_atom_Å": 0.15, "wavenumbers_cm-1": "82i 34 52 54 64 110 115 125 145 153 230 324 686 708 761 1211 1385 1389 2940 3026 3035", "structure_Å": "C1 0.00 0.00 3.45; H2 0.63 0.43 4.24; H3 0.20 -1.08 3.37; H4 -1.06 0.15 3.71; Si5 0.37 0.79 1.79; Br6 0.07 3.10 2.32; Br7 3.57 0.81 2.20; Mo(s) 0.66 0.19 -0.51; Si(s) -1.75 1.02 0.03; Mo(s) -0.17 3.24 -0.49; Mo(s) 3.81 0.43 -0.46"}}, "run_times": ["a search for a fragment's poses with the learned potential PET-MAD (79 atoms): 417 s on 16 vCPUs (AMD EPYC).", "a search for a step's saddles with the learned potential PET-MAD (79 atoms): 786 s on 16 vCPUs (AMD EPYC).", "rev-vdW-DF2 search for a saddle and its ends in our DFT code, with the learned potential PET-MAD choosing the steps (79 atoms): 787 s on 16 vCPUs (AMD EPYC).", "rev-vdW-DF2 relaxation of a slab in our DFT code (72 atoms): 31 s on 16 vCPUs (AMD EPYC).", "rev-vdW-DF2 single point on a slab in our DFT code, with a search for lower electronic states, 3 runs (72 to 79 atoms): 15 to 496 s each on 16 vCPUs (AMD EPYC).", "r²SCAN+rVV10 single point on a slab in our DFT code, with a search for lower electronic states, 2 runs (72 to 79 atoms): 108 to 287 s each on 16 vCPUs (AMD EPYC).", "optB88-vdW single point on a slab in our DFT code, with a search for lower electronic states, 2 runs (72 to 79 atoms): 43 to 107 s each on 16 vCPUs (AMD EPYC).", "RPBE single point on a slab in our DFT code, with a search for lower electronic states, 2 runs (72 to 79 atoms): 35 to 75 s each on 16 vCPUs (AMD EPYC).", "searches for saddles and their ends with a learned potential, and not DFT (79 atoms): 22 s on one shared H100.", "rev-vdW-DF2 force constants of an adsorbate by finite differences in our DFT code, 2 runs (79 atoms): 380 to 518 s each on 16 vCPUs (AMD EPYC)."]}